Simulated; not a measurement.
{"formula": "Ba5Ge3F", "space_group": "I4/mcm", "property": "relaxed structure and formation energy", "method": {"name": "r²SCAN", "program": "dft", "known_error": "On alloys and other crystals with few anions or none in our tests, it missed measured formation enthalpies by 0.05 eV per atom and volumes by 1.5% on average. Its competing phases and elements may have used any of our builds. Put on one zero, their energies agreed within 0.13 meV per atom in nine of ten, but about one magnetic run in fifty ended in another state."}, "notes": ["A learned potential took the relaxation's first steps, and DFT finished it. No distortion of lower symmetry was looked for, except any that an order of spins or orbitals brings, so the crystal may be unstable against one.", "The hull is built from a list of measured and predicted phases of these elements, in the same method. Most of those were relaxed by a learned potential and then loosely by DFT, which in a few left the potential's cell as it was.", "The states at the Fermi level are averaged over about 0.1 eV.", "A label such as Ba1 counts that element's sites, in the structure's order.", "The formation energy is relative to bcc Ba, diamond Ge and F₂ molecules.", "Our list of phases has no other structure of this formula, so none was compared."], "structure": {"cell": {"a": 8.528, "c": 16.585}, "sites": [["Ba", "4c", 0, 0, 0], ["Ba", "16l", 0.1708, 0.6708, 0.1498], ["Ge", "4a", 0, 0, 0.25], ["Ge", "8h", 0.395, 0.895, 0], ["F", "4b", 0, 0.5, 0.25]], "relaxed_in": "r²SCAN", "before_relaxation": {"source": "a calculated one from the Alexandria database", "space_group": "I4/mcm", "cell": {"a": 8.591, "c": 16.789}, "sites": [["Ba", "4c", 0, 0, 0], ["Ba", "16l", 0.1707, 0.6707, 0.1492], ["Ge", "4a", 0, 0, 0.25], ["Ge", "8h", 0.3943, 0.8943, 0], ["F", "4b", 0, 0.5, 0.25]]}}, "values": {"formation_energy_eV_per_atom": -1.245, "energy_above_hull_meV_per_atom": 11, "cohesive_energy_eV_per_atom": 3.77, "band_gap_eV": 0.0, "states_at_fermi_level_per_eV_per_atom": 0.64, "unenhanced_sommerfeld_coefficient_mJ_per_K2_per_mol_of_atoms": 1.52, "density_g_per_cm3": 5.09, "volume_Å3_per_atom": 33.5, "magnetic_order": "none", "dimensions_of_bonding": 3, "is_polar": false, "nearest_neighbours_Å": {"Ge–Ge": 2.53, "Ba–F": 2.65, "Ba–Ge": 3.47}, "neighbours": {"Ba1": "6 Ge (4 at 3.49 and 2 at 4.15 Å) and 8 Ba at 4.02 Å", "Ba2": "1 F at 2.65 Å, 5 Ge (2 at 3.47, 2 at 3.57 and 1 at 3.67 Å) and 4 Ba (1 at 3.83, 2 at 4.02 and 1 at 4.12 Å)", "Ge1": "10 Ba (8 at 3.57 and 2 at 4.15 Å)", "Ge2": "1 Ge at 2.53 Å and 8 Ba (4 at 3.47, 2 at 3.49 and 2 at 3.67 Å)", "F": "4 Ba at 2.65 Å [FBa₄ tetrahedron, angles 102 to 113°]"}, "lowest_mixture_of_other_formulas": [{"formula": "Ba2Ge", "space_group": "Pnma", "share_of_atoms": 0.5, "formation_energy_eV_per_atom": -0.64, "structure_is_from": "the Materials Project"}, {"formula": "BaGe", "space_group": "Cmcm", "share_of_atoms": 0.333, "formation_energy_eV_per_atom": -0.719, "structure_is_from": "the Materials Project"}, {"formula": "BaF2", "space_group": "Fm-3m", "share_of_atoms": 0.167, "formation_energy_eV_per_atom": -4.183, "structure_is_from": "the Materials Project"}], "energy_above_that_mixture_meV_per_atom": 11}, "notes_on_the_results": {"notes": ["The relaxed crystal is itself among the listed phases, one from Alexandria.", "No lower state came from starting with parallel or opposed spins. The first, coarse run had moments, which died in the relaxation."]}, "run_times": {"relaxation_and_ground_state": ["The learned potential PET-MAD, first guess at the structure, which DFT may not use (18 atoms): 10 s on 4 vCPUs (AMD EPYC).", "r²SCAN single point, 3 runs (18 atoms): from 15 s (4×4×4 k-mesh, light settings) to 26 s (16 k-points, spin-polarised) on 4 vCPUs (AMD EPYC), summing to 62 s.", "r²SCAN single point, 8 runs: from 10 s (18 atoms, 147 k-points) to 29 s (18 atoms, 75 k-points, spin-polarised, light settings) on 16 vCPUs (AMD EPYC), summing to 2.5 min.", "r²SCAN relaxation, 2 runs (18 atoms, 75 k-points, spin-polarised, 5 steps): 28 to 32 s each on 16 vCPUs (AMD EPYC).", "r²SCAN single point with band energies (18 atoms, 75 k-points, bands at 61 k-points): 23 s on 16 vCPUs (AMD EPYC).", "Together these used 67 vCPU-minutes."]}}